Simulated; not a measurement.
{"formula": "Sc4GeTe3", "space_group": "I4/mmm", "property": "band gap", "method": {"name": "HSE06, without phonons or spin–orbit coupling, but for the values that name the coupling", "program": "dft", "known_error": "In our tests HSE06 closed several narrow gaps, of up to 0.3 eV, and an optical one of 0.75 eV. A zero can also be false where the real crystal has a lower symmetry."}, "notes": ["The calculation keeps the crystal's symmetry, so it could miss a gap that needs orbitals or charges to order, or atoms to pair."], "caution": "The crystal's structure or ground state is in some doubt; see the notes after the results.", "values": {"band_gap_eV": 0.0, "band_gap_with_spin_orbit_eV": 0.0}, "structure": {"cell": {"a": 5.779, "c": 11.743}, "sites": [["Sc", "4c", 0, 0.5, 0], ["Sc", "4e", 0, 0, 0.2252], ["Ge", "2a", 0, 0, 0], ["Te", "2b", 0, 0, 0.5], ["Te", "4d", 0, 0.5, 0.25]], "relaxed_in": "r²SCAN", "starting_structure": "a calculated one from the Alexandria database"}, "ground_state": {"method": "r²SCAN", "program": "dft", "energy_above_hull_meV_per_atom": 49, "band_gap_eV": 0.0, "band_gap_with_spin_orbit_eV": 0.0, "magnetic_order": "none"}, "notes_on_the_results": {"notes": ["When HSE06 is made self-consistent with spin–orbit coupling, there is still no gap.", "The remaining notes are on the crystal's structure and ground state.", "Another structure of this formula, one from Alexandria in space group Cmmm, lies 34 meV per atom below the crystal."]}, "run_times": {"this_property": ["HSE06 single point with band energies (8 atoms, 75 k-points, bands at 6 k-points): 88 s on 16 vCPUs (AMD EPYC).", "r²SCAN+SOC single point with band energies (8 atoms, 147 k-points, with a search for the band edges over many further k-points): 16 s on 16 vCPUs (AMD EPYC).", "HSE06+SOC single point with band energies (8 atoms, 75 k-points, bands at 4 k-points): 4.3 min on 32 vCPUs (AMD EPYC).", "Together these used 2.8 vCPU-hours."]}}